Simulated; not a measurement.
{"formula": "IrSb3", "space_group": "Im-3", "property": "an insulator's quasiparticle gap, with spin–orbit coupling", "method": {"name": "G₀W₀ with spin–orbit coupling, starting from the crystal as relaxed in r²SCAN", "program": "dft", "run_in": "G₀W₀ with spin–orbit coupling", "as_run": ["G₀W₀ from r²SCAN, by the DFT code, on the structure that r²SCAN relaxed in the DFT code, with the screening's full dependence on frequency and without phonons. Each band edge is then moved as spin–orbit coupling moves it in r²SCAN."], "by_quantity": ["band gap, least direct gap: G₀W₀ from r²SCAN, plus r²SCAN's shift by spin–orbit coupling"], "in_general": "One step of many-body perturbation theory corrects the band edges, usually r²SCAN's. With elements beyond Ni, each then moves as spin–orbit coupling moves it in r²SCAN. Excitons and phonons are left out. On 23 heavy-atom crystals it missed measured gaps by 0.2 eV on average and 0.9 at worst, mostly too wide. Beyond those, CsF's was 0.8 too narrow. Those tests extrapolated the basis, where this calculation takes the DFT code's correction for it, and their errors needn't hold where compact d or f levels form a band edge. The DFT code calculates the quasiparticle levels, and r²SCAN's with and without the coupling. Our own scripts extrapolate the first in k-points, apply the DFT code's correction for the incomplete basis, interpolate them onto the crystal's denser bands, and add the coupling's effect.", "caveats": ["No parameter was fitted to measurement, but r²SCAN is G₀W₀'s usual start here because it came nearest to measured gaps in tests, which may have included this crystal."]}, "notes": ["G₀W₀ from r²SCAN, by the DFT code, on the structure that r²SCAN relaxed in the DFT code, with the screening's full dependence on frequency and without phonons. Each band edge is then moved as spin–orbit coupling moves it in r²SCAN."], "caution": "Some of these results are doubtful; see the notes after them.", "structure": {"cell": {"a": 9.327}, "sites": [["Ir", "8c", 0.25, 0.25, 0.25], ["Sb", "24g", 0, 0.1534, 0.3397]], "relaxed_in": "r²SCAN", "starting_structure": "a measured one from the Crystallography Open Database"}, "values": {"band_gap_by_G₀W₀_plus_r²SCAN's_shift_by_spin–orbit_coupling_in_eV": 0.52, "least_direct_gap_by_G₀W₀_plus_r²SCAN's_shift_by_spin–orbit_coupling_in_eV": 0.52, "excess_of_the_least_direct_gap_over_the_band_gap_by_G₀W₀_plus_r²SCAN's_shift_by_spin–orbit_coupling_in_eV": 0}, "notes_on_the_results": {"notes": ["Band gap in G₀W₀, with spin–orbit coupling: 0.52 eV, direct, at Γ. Without the coupling the band gap is 0.51 eV. The steps and the error that follow are of that gap.", "In r²SCAN, G₀W₀'s two edge states lie 0.36 eV apart. With bare exact exchange in place of r²SCAN's exchange and correlation they would lie 4.4 eV apart, so screening takes back 3.8 eV. The quasiparticles' weights Z are 0.76 at the top and 0.74 at the bottom.", "Convergence: 32 k-points, with the screening and the empty bands cut off at 100 eV, give an unconverged 0.89 eV between the final edge states. Extrapolating the mesh, from 16 and 32 points, changes that by +0.02 eV. The DFT code's own correction for the incomplete basis, taken from two further runs on that finer mesh, one without it and one with it and with the program's own choice of bands and screening cutoff, changes those states' separation by −0.41 eV. The numerical error is about ±0.25 eV, mostly from the basis. That error's share from the basis isn't measured for this crystal, but is taken as 40% of the correction, and at least 0.25 eV.", "The compact d levels of Ir converge very slowly with the basis in GW, so where they form a band edge, the gap rests on the DFT code's correction for that basis, and may be off by a few tenths of an eV. But its accuracy isn't established for Ir, where the error may be larger. With the coupling, r²SCAN's least direct gap is 0.37 eV. Its bands are taken not to be inverted, since the states on the gap's two sides don't exchange their weights on the elements."], "on_the_method": {"caveats": ["The compact d levels of Ir converge very slowly with the basis in GW, so where they form a band edge, the gap rests on the DFT code's correction for that basis, and may be off by a few tenths of an eV. But its accuracy isn't established for Ir, where the error may be larger.", "The numerical error is about ±0.25 eV, mostly from the basis. That error's share from the basis isn't measured for this crystal, but is taken as 40% of the correction, and at least 0.25 eV."], "uncertainty_of_the_calculation": {"band gap": "0.25 eV"}}}, "run_times": {"this_calculation": ["G₀W₀@r²SCAN quasiparticle energies with their ground state, 2 runs (16 atoms, 1,045 bands, 100 eV screening cutoff): 26 s (16 k-points) and 27 s (32 k-points) on 16 vCPUs (AMD EPYC).", "G₀W₀@r²SCAN quasiparticle energies without the basis correction, with their ground state (16 atoms, 32 k-points, 1,045 bands, 100 eV screening cutoff): 81 s on 16 vCPUs (Intel Xeon).", "G₀W₀@r²SCAN quasiparticle energies with the basis correction, with their ground state (16 atoms, 32 k-points, 659 bands, 100 eV screening cutoff): 77 s on 16 vCPUs (Intel Xeon).", "r²SCAN+SOC single point with band energies, 2 runs (16 atoms, 32 k-points): 20 s (with a search for the band edges over many further k-points) and 24 s (bands at 7 k-points) on 16 vCPUs.", "r²SCAN single point with band energies (16 atoms, 32 k-points, bands at 7 k-points): 15 s on 4 vCPUs (AMD EPYC).", "Together these used 69 vCPU-minutes."]}}